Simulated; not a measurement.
{"formula": "Au6Zn5Ga", "space_group": "Cmmm", "property": "electric field gradients and quadrupole couplings", "method": {"name": "r²SCAN", "program": "dft", "known_error": "These runs use's own PAW data, which differ from the ground state's."}, "notes": ["The gradients are for atoms at rest. Vzz is the tensor's principal value of largest size. A coupling is the size of eQVzz/h, for the isotope's tabulated quadrupole moment Q (Stone, IAEA, INDC(NDS)-0833, 2021). A site's number counts its element's sites in the structure's order.", "Spin–orbit coupling is left out, which can move the gradients at and beside Au. In our tests it moved some heavy elements' by next to nothing, and Bi's in Bi₂Se₃ by over half."], "caution": "Some of these results are doubtful; see the notes after them.", "structure": {"cell": {"a": 4.422, "b": 13.302, "c": 6.438}, "sites": [["Au", "4k", 0, 0, 0.2509], ["Au", "8n", 0, 0.333, 0.2472], ["Zn", "2b", 0.5, 0, 0], ["Zn", "4i", 0, 0.1659, 0], ["Zn", "4j", 0, 0.1701, 0.5], ["Ga", "2c", 0.5, 0, 0.5]], "relaxed_in": "r²SCAN", "starting_structure": "a calculated one from the Alexandria database"}, "values": {"sites": {"Au1": {"Vzz_1e21_V_per_m2": 1.82, "asymmetry": 0.63, "Vzz_axis": "along c", "isotope": "197Au", "quadrupole_coupling_size_MHz": 24.0, "highest_NQR_line_MHz": 12.8}, "Au2": {"Vzz_1e21_V_per_m2": 1.88, "asymmetry": 0.19, "Vzz_axis": "at 70° to its shortest bond (to Zn)", "isotope": "197Au", "quadrupole_coupling_size_MHz": 24.8, "highest_NQR_line_MHz": 12.5}, "Zn1": {"Vzz_1e21_V_per_m2": 1.0, "asymmetry": 0.05, "isotope": "67Zn", "quadrupole_coupling_size_MHz": 2.96, "highest_NQR_line_MHz": 0.889}, "Zn2": {"Vzz_1e21_V_per_m2": null}, "Zn3": {"Vzz_1e21_V_per_m2": -0.5, "asymmetry": 0.16, "isotope": "67Zn", "quadrupole_coupling_size_MHz": 1.47, "highest_NQR_line_MHz": 0.439}, "Ga": {"Vzz_1e21_V_per_m2": -0.71, "asymmetry": 0.36, "isotope": "69Ga", "quadrupole_coupling_size_MHz": 2.92, "highest_NQR_line_MHz": 1.49}}}, "ground_state": {"method": "r²SCAN", "program": "dft", "energy_above_hull_meV_per_atom": 44, "magnetic_order": "none"}, "notes_on_the_results": {"notes": ["In 10²¹ V/m², Vzz comes out as −0.15 (asymmetry 0.38) at Zn2. That isn't given as a value, since it changes much with the k-points.", "At Au1, a coarser mesh of k-points changes the gradient by 8%.", "At Au2, a coarser mesh of k-points changes the gradient by 19%.", "By Löwdin's projections in the DFT code, Au1's d orbitals hold 9.74 electrons, and dxy + dx²−y² − (dxz + dyz)/2 − dz² is 0.00, with z along the axis of Vzz; Au2's d orbitals hold 9.76 electrons, and dxy + dx²−y² − (dxz + dyz)/2 − dz² is +0.01, with z along the axis of Vzz. These counts move charge from anions to cations, so they compare only between sites with like neighbours, and to about 0.03 electron. A positive imbalance makes Vzz more positive, but uneven p orbitals, which aren't counted, often outweigh it.", "The gradient at Au1 and Au2 is less sure than the known error says. Those of linear gold(I) were 11 to 38% too small, and those of square-planar gold(III) up to 1.9 mm/s off, most of all where the measured one is near zero.", "At Zn1, Zn3 and Ga, a coarser mesh of k-points may change the gradient by up to a quarter, or by 0.04 × 10²¹ V/m² where it is small.", "The remaining notes are on the crystal's structure and ground state.", "The crystal's relaxation began in space group C2/m with 12 atoms in the primitive cell, and ended within 0.03 Å of the higher symmetry of space group Cmmm."]}, "run_times": {"this_property": ["r²SCAN single point with electric field gradients (12 atoms, 960 k-points): 24 s on 16 vCPUs (Intel Xeon).", "r²SCAN single point with electric field gradients on a coarser k-mesh as a check (12 atoms, 480 k-points): 82 s on 4 vCPUs (Intel Xeon).", "r²SCAN single point (12 atoms, 480 k-points): 37 s on 16 vCPUs (Intel Xeon).", "Together these used 22 vCPU-minutes."]}}